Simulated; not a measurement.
{"step": "AlH(CH3)2* → Al(CH3)2* + H*", "covered_by": "iPr-dad*, 2 in the cell, or 1.2 a nm²", "abbreviations": {"iPr-dad": "1,4-diisopropyl-1,4-diazabutadiene, C8H16N2"}, "face": "NiAl(110)", "about": "Part of a network of reactions for the thermal atomic layer deposition of NiAl on itself. The slab was cut from the crystal at rev-vdW-DF2's lattice (a = 2.881 Å), and is 6.2 Å thick, with its lowest 50% of atoms held and Al and Ni outermost. In rev-vdW-DF2 it had the lowest surface energy of 8 endings of 5 low-index faces that aren't polar, each in its smallest cell, at chemical potentials midway between those of the film's equilibria with its two neighbouring solids. In rev-vdW-DF2's tests of this slab with Cl, CO and an adatom, a finer k-mesh than the energies' moved an energy of adsorption by up to 0.02 eV (1.2%), a wider cell (where the site was the same) by 0.01 eV (1.1%), and more held layers by 0.04 eV (2.9%), where the percentages are of those energies' mean size.", "method": "Plane-wave PAW DFT in our DFT code. rev-vdW-DF2 made the structures and vibrations, from starts that learned potentials proposed, and r²SCAN+rVV10, optB88-vdW and RPBE are single points on those structures. optB88-vdW is close kin to rev-vdW-DF2, so their agreement shows little. RPBE has no dispersion, so it binds large fragments too weakly, to the slab and to each other. A star marks what is adsorbed. Energies are electronic, with no zero-point energy unless they say so. PET-MAD ran with D3 dispersion. The slab is Al56Ni56, with its lowest 56 atoms held, in a cell of 1.64 nm² by 25 Å, with a dipole correction. Its k-mesh is 2×2 shifted for structures and 3×3 for energies, which are extrapolated from a Gaussian smearing of 0.2 eV. Each energy had a search for lower electronic states. rev-vdW-DF2's also tested for a magnet, and the other methods have spin only where it found one. In a bond or a structure the slab's atoms are marked (s) and the layer's (l), and z is from the slab's highest atom under the layer alone. Atoms count as bonded within 1.22 times the sum of their covalent radii plus 0.1 Å, and hollows of different stacking aren't told apart. Wavenumbers are with the slab held still, so by the reduced mass the stretch of a bond to one of its atoms is too low, by up to about half where that atom is much the lighter. The layer is held still too, so the stretch of a heavy atom's bond to one of its light atoms can be several times too low. The layer's copies are spectators, and whatever the equation names is added to them. Every structure has that same count, which stay whole on the slab but are arranged anew, and its energy is taken against the layer alone, as its own search arranged it, which needn't be the lowest way. What is added can squeeze the spectators into the rest of a small cell, which can cost more than on a wide face at this coverage. Only a metal atom that is added, bare or in a complex, may bond to spectators, and not if one of its ligands is their like. Any other bond to one counts as another species, and so as another step. Whether such a layer would form, or last at a process's temperature, isn't tested here. Each reactant and product is at its lowest found, in a cell of its own with the whole layer. But AlH(CH3)2* was sought by landing the free molecule, so a lower form may lie behind a barrier. A path may pass through such a form, and the values still count from the given one.", "the_layer_alone_in_rev-vdW-DF2": {"copies_by_their_bonds": {"C to 1 Ni; N to 1 Al; N to 1 Al and 1 Ni": 2}}, "search": "The learned potential PET-MAD began 18 scans and 40 guesses with the bonds half made, tried tops in 64 further arrangements of the spectators, and refined the lowest. DFT tried 3 of its lowest paths, and a lower one may exist. Moves between sites, of the spectators too, are taken to be faster than the step.", "known_errors": ["Against 15 barriers of small molecules on Ru, Rh, Ir and NiAl, derived from measurements (three are those of functionals that match molecular beams, one of them RPBE), the mean absolute error was 0.41 eV (46% of the mean size) in rev-vdW-DF2, 0.50 (55%) in r²SCAN+rVV10, 0.35 (39%) in optB88-vdW and 0.16 (18%) in RPBE. On average rev-vdW-DF2 put the 7 from the gas 0.56 eV (77%) too low, the 5 splittings on the surface 0.29 eV (31%) too low and the 3 recombinations 0.28 eV (22%) too high. In rev-vdW-DF2, 29 differences between them of over 0.2 eV (0.87 on average) were 58% off, and 86% had the right sign. So rev-vdW-DF2 missed our pass mark (0.2 eV and 25%, with differences under 50% off and 85% right in sign). RPBE met it. Trends between faces are barely tested. No measured case had a halogen, a precursor or a large ligand, or was on Mo or a silicide.", "In all 26 whole reactions that were checked against tabulated enthalpies (of metal halides, carbonyls and RuO₄), all four methods put the way from the gaseous precursor to the film too far uphill, by a mean 1.6 to 1.9 eV a molecule (47% to 57% of the mean size). Their spread doesn't show this error, and how it's shared among the steps is unknown.", "That check is of clean faces. Among spectators only two values were checked, water's binding among O on Ru and CO's barrier to burning among O on Rh (with 0.44 of a layer, against the measured 0.5), and the mean absolute error was 0.18 eV (20% of the mean size) in rev-vdW-DF2, 0.33 (37%) in r²SCAN+rVV10, 0.18 (21%) in optB88-vdW and 0.27 (30%) in RPBE. These are too few for a pass.", "A lower arrangement may exist. A fragment that is no step's reactant has seldom had such a start.", "Of 161 random states and tops on covered faces, a search twice as long from another seed found one lower by over 0.1 eV for 29 (18%), by 1.12 eV at most, and only a higher one for 25. It found one for 1 of the 2 that had none.", "In 14 random cases with no spin in the narrower cells, VASP's r²SCAN+rVV10 gave the saddles' heights over their two ends within 0.008 eV of this program's on average (1.0% of their mean size), and 0.04 eV at worst."], "outcome": "The top is a saddle that was converged on DFT's forces, with a negative curvature along its mode. DFT relaxations from its two sides gave the structures before and after it. Those could stop at 0.05 eV/Å, so either may be a shelf and no true minimum.", "top_above_the_reactants_eV": {"covered": {"rev-vdW-DF2": 0.04, "r²SCAN+rVV10": 0.0, "optB88-vdW": 0.1, "RPBE": 0.12, "range": "0.12 eV, of values near zero (0.10 eV without RPBE)"}, "clean": {"rev-vdW-DF2": 0.06, "r²SCAN+rVV10": 0.05, "optB88-vdW": 0.08, "RPBE": 0.06}}, "top_above_the_free_molecule_eV": {"covered": {"rev-vdW-DF2": -1.8, "r²SCAN+rVV10": -2.12, "optB88-vdW": -1.78, "RPBE": -0.63, "range": "1.49 eV, 94% of their mean size (0.34 eV without RPBE)", "signs": "agree"}, "clean": {"rev-vdW-DF2": -1.72, "r²SCAN+rVV10": -2.04, "optB88-vdW": -1.64, "RPBE": -1.01}}, "top_above_the_products_eV": {"covered": {"rev-vdW-DF2": 0.19, "r²SCAN+rVV10": 0.23, "optB88-vdW": 0.17, "RPBE": 0.18, "range": "0.06 eV, 31% of their mean size (0.06 eV without RPBE)"}, "clean": {"rev-vdW-DF2": 0.17, "r²SCAN+rVV10": 0.19, "optB88-vdW": 0.15, "RPBE": 0.17}}, "reaction_energy_eV": {"covered": {"rev-vdW-DF2": -0.15, "r²SCAN+rVV10": -0.23, "optB88-vdW": -0.07, "RPBE": -0.06, "range": "0.17 eV, 133% of their mean size (0.16 eV without RPBE)", "signs": "agree"}, "clean": {"rev-vdW-DF2": -0.1, "r²SCAN+rVV10": -0.14, "optB88-vdW": -0.07, "RPBE": -0.11}}, "rise_of_the_top_from_the_clean_face_eV": {"rev-vdW-DF2": -0.08, "r²SCAN+rVV10": -0.09, "optB88-vdW": -0.14, "RPBE": 0.37, "range": "0.51 eV, 300% of their mean size (0.06 eV without RPBE)", "signs": "differ, but only by RPBE's"}, "entrance": "PET-MAD pressed the molecule through the layer onto the slab and lifted it off in several ways, and DFT relaxed only the highest point of the lowest one or two, with the height of its centre held and springs that keep its bonds from stretching far, which can raise it. A point whose layer then moved by over 0.8 Å is passed over, so the easiest way in may be lower. It lay 5.6 Å from the slab, and at -0.12 eV against the free molecule in rev-vdW-DF2. So no clear barrier over the gas was seen, but the potential may hide one further in. The layer moved by up to 0.5 Å in that relaxation, so a point further in may lie higher.", "rates": {"about": "By transition-state theory, at kT/h over the highest in free energy of the top and the two sides, with no tunnelling, diffusion or count of equivalent paths. Where two fragments meet, a constant is per site, and is to be multiplied by both coverages. The adsorbate's atoms vibrate harmonically on a rigid slab, with imaginary modes and those under 50 cm⁻¹ raised to that, which understates the entropy of what is loosely bound. They leave out the layer's own vibrations and the entropy of its arrangements.", "°C": [200, 300, 400], "forward": {"rev-vdW-DF2_zero_point_change_to_the_top_eV": -0.05, "rev-vdW-DF2_prefactor_over_the_top_at_300_°C_per_s": "5.4e+12", "log10_rate_constant_per_s": {"rev-vdW-DF2": [12.7, 12.8, 12.8], "r²SCAN+rVV10": [13.0, 13.1, 13.1], "optB88-vdW": [12.1, 12.3, 12.4], "RPBE": [11.8, 12.0, 12.2], "range": [1.2, 1.1, 0.9], "range_without_RPBE": [0.9, 0.8, 0.7]}}, "backward": {"rev-vdW-DF2_zero_point_change_to_the_top_eV": -0.02, "rev-vdW-DF2_prefactor_over_the_top_at_300_°C_per_s": "5.5e+12", "log10_rate_constant_per_s": {"rev-vdW-DF2": [10.9, 11.2, 11.5], "r²SCAN+rVV10": [10.3, 10.8, 11.2], "optB88-vdW": [11.1, 11.4, 11.6], "RPBE": [10.9, 11.3, 11.5], "range": [0.8, 0.6, 0.4], "range_without_RPBE": [0.8, 0.6, 0.4]}}, "from_the_gas": {"about": "Of an ideal gas that is trapped at every collision, and then either leaves or takes this step, on 15 sites a nm². It assumes a free way to where the path begins, which may be a ready hole in the layer, so the real chance may be orders of magnitude lower.", "collisions_per_site_and_s_at_10_Pa": [11000.0, 9600.0, 8900.0], "log10_chance_per_collision_if_the_way_in_is_free": {"rev-vdW-DF2": [0.0, 0.0, 0.0], "r²SCAN+rVV10": [0.0, 0.0, 0.0], "optB88-vdW": [0.0, 0.0, 0.0], "RPBE": [0.0, -0.1, -0.2], "range": [0.0, 0.1, 0.2], "range_without_RPBE": [0.0, 0.0, 0.0]}}}, "in_rev-vdW-DF2": {"apart": {"AlH(CH3)2*": "Al to 2 Al and 2 Ni; H to 1 Ni", "Al(CH3)2*": "Al to 2 Al and 2 Ni", "H*": "H to 2 Ni"}, "along_the_path": {"before": {"eV_against_the_top_on_the_structures_mesh": -0.04, "parting_Al1–H10_Å": 1.93, "bonded": "Al to 2 Al and 2 Ni; H to 1 Ni"}, "top": {"eV_against_the_top_on_the_structures_mesh": 0.0, "parting_Al1–H10_Å": 2.46, "bonded": "Al to 2 Al and 2 Ni; H to 1 Ni"}, "after": {"eV_against_the_top_on_the_structures_mesh": -0.15, "parting_Al1–H10_Å": 3.18, "bonded": "Al to 2 Al and 2 Ni; H to 2 Ni"}}, "at_the_top": {"bonds_to_the_slab_Å": {"Al1–Ni(s)": [2.52, 2.54], "Al1–Al(s)": [2.92, 2.98], "H10–Ni(s)": [1.56]}, "own_bonds_Å": {"Al1–C2": 2.0, "Al1–C6": 2.0}, "bader_charge_e": 0.08, "bader_charges_e": {"Al1": 1.96, "C2": -0.69, "C6": -0.69}, "work_function_eV": {"the_layer_alone": 3.62, "with_it": 3.71}, "wavenumbers_cm-1": "329i 69 79 85 120 134 147 160 172 226 431 547 562 571 616 630 720 1151 1158 1382 1389 1390 1402 1570 2896 2900 2965 2967 2997 2998", "to_the_nearest_spectators_Å": ["H9–H(l) 2.55", "H3–H(l) 2.58"], "structure_Å": "Al1 0.00 0.00 1.85; C2 0.52 -1.53 3.03; H3 1.16 -1.16 3.85; H4 -0.42 -1.89 3.49; H5 1.01 -2.39 2.56; C6 -0.49 1.52 3.05; H7 -0.94 2.42 2.59; H8 0.44 1.84 3.56; H9 -1.18 1.16 3.84; H10 2.17 0.79 0.99; Al(s) 1.20 -1.74 -0.25; Al(s) -1.20 1.68 -0.22; Ni(s) -1.11 -0.76 -0.30; Ni(s) 1.20 0.75 -0.23; H(l) -3.64 1.85 3.83; H(l) 3.65 -1.87 3.81"}}, "notes": ["Some of the clean face's values are from a cell of another width."], "run_times": ["a search for a fragment's layers with the learned potential PET-MAD (268 atoms): 5,467 s on 16 vCPUs (AMD EPYC).", "anneals by molecular dynamics, and relaxations with a learned potential, and not DFT (164 atoms): 91 s on one shared H100.", "relaxations with a learned potential, and not DFT (164 atoms): 1 s on one shared H100.", "rev-vdW-DF2 relaxation of a slab in our DFT code, 4 runs (164 atoms): 470 to 652 s each on 16 vCPUs (AMD EPYC).", "rev-vdW-DF2 single point on a slab in our DFT code, with a search for lower electronic states, 4 runs (164 to 174 atoms): 64 to 855 s each on 16 vCPUs (AMD EPYC, Intel Xeon).", "a search for a fragment's poses with the learned potential PET-MAD (122 atoms): 1,419 s on 16 vCPUs (AMD EPYC).", "a search for a step's saddles with the learned potential PET-MAD, 2 runs (122 to 174 atoms): 492 to 1,121 s each on 16 vCPUs (AMD EPYC, Intel Xeon).", "a search for a fragment's poses among spectators with the learned potential PET-MAD (174 atoms): 1,347 s on 16 vCPUs (AMD EPYC).", "rev-vdW-DF2 search for a saddle and its ends in our DFT code, with the learned potential PET-MAD choosing the steps (174 atoms): 1,203 s on 16 vCPUs (AMD EPYC).", "r²SCAN+rVV10 single point on a slab in our DFT code, with a search for lower electronic states, 2 runs (164 to 174 atoms): 257 to 1,165 s each on 16 vCPUs (AMD EPYC, Intel Xeon).", "optB88-vdW single point on a slab in our DFT code, with a search for lower electronic states, 2 runs (164 to 174 atoms): 100 to 161 s each on 16 vCPUs (AMD EPYC, Intel Xeon).", "RPBE single point on a slab in our DFT code, with a search for lower electronic states, 2 runs (164 to 174 atoms): 56 to 100 s each on 16 vCPUs (AMD EPYC, Intel Xeon).", "rev-vdW-DF2 force constants of an adsorbate by finite differences in our DFT code, 2 runs (174 atoms): 1,029 to 3,336 s each on 16 vCPUs (AMD EPYC, Intel Xeon)."]}